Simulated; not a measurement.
{"formula": "La2PdCu6Al3", "space_group": "P2/m", "property": "optical response and colour of a metal", "method": {"name": "r²SCAN", "program": "dft", "known_error": "In our tests on 21 metals, its reflectance near 633 nm missed the measured one by 4 percentage points in the median, but by 19 to 28 in copper, TiN and AuAl₂, and in an earlier test by 38 in VN."}, "notes": ["The spectrum is that of independent particles, without local fields or spin–orbit coupling. The free electrons' damping isn't calculated, but taken as 0.1 eV. The transitions between bands are smeared by 0.1 eV, and their lifetimes, which would smooth peaks and dips, are left out.", "A reflectance is a flat surface's at normal incidence, and the colour is that of its mirror reflection in daylight. They and ε are means over polarisations. The film is free-standing and has that mean ε, and the sunlight is AM1.5G. The sphere is far smaller than the wavelength, and a value for a range is a mean over photon energy.", "r²SCAN puts the filled d bands of Cu too high, so any transitions from them begin too low, in a true metal by some tenths of an eV. r²SCAN misplaces the f levels of La, so the transitions from or to them are unreliable.", "The lowest plasmon is taken as the first energy at which ε₁ rises through zero with an ε₂ under 2, or under 5 if that zero is sharp. The strongest peak of energy loss can lie far higher. Over 8 eV ε₁ often grazes zero, so the plasmon can be many eV wide, and another zero could have counted. Its energy hasn't been tested against measurement."], "structure": {"cell": {"a": 5.343, "b": 4.172, "c": 9.016, "beta": 90.98}, "sites": [["La", "2m", 0.2296, 0, 0.2454], ["Pd", "1b", 0, 0.5, 0], ["Cu", "1e", 0.5, 0.5, 0], ["Cu", "1h", 0.5, 0.5, 0.5], ["Cu", "2m", 0.2657, 0, 0.5845], ["Cu", "2m", 0.2843, 0, 0.9097], ["Al", "1f", 0, 0.5, 0.5], ["Al", "2n", 0.2694, 0.5, 0.7524]], "relaxed_in": "r²SCAN", "starting_structure": "a calculated one, made by putting other elements into a structure from the Materials Project or the Crystallography Open Database and relaxing it with the learned potential PET-OMat"}, "values": {"unscreened_plasma_energy_of_free_electrons_eV": 4.25, "least_unscreened_plasma_energy_over_polarisations_eV": 3.63, "polarisation_of_plasmon_and_onset": "in the direction in which the crystal conducts best", "lowest_plasmon_eV": 12.86, "interband_onset_eV": null, "reflectance_percent": {"450 nm": 48, "550 nm": 47, "633 nm": 57, "650 nm": 60}, "permittivity_at_633_nm": {"ε1": -5.5, "ε2": 11}, "interband_ε2": {"0.5 eV": 113, "0.75 eV": 55, "1 eV": 37, "1.25 eV": 25, "1.5 eV": 17, "2 eV": 11, "3 eV": 11, "5 eV": 8.0}, "plasmonic_quality_−ε1/ε2_at_633_nm": 0.51, "colour_CIELAB": {"L*": 76, "a*": 5, "b*": 1, "C*": 5}, "sunlight_absorbed_by_an_opaque_piece_percent": 36, "daylight_through_a_10_nm_film_percent": 36, "width_of_hyperbolic_range_eV": 0.0, "absorption_of_a_small_sphere_in_water_um2_per_um3": {"400 to 700 nm": 22, "700 to 1350 nm": 4.8}, "mean_interband_ε2_from_800_to_2500_nm": 43}, "ground_state": {"method": "r²SCAN", "program": "dft", "energy_above_hull_meV_per_atom": 11, "magnetic_order": "none"}, "notes_on_the_results": {"notes": ["The free electrons' plasma energy is 4.25 eV (4.9 along b, 4.1 at 34° from c and 3.6 at 33° from a). The plasmon is given for light polarised in the direction in which the crystal conducts best. That polarisation's ε₁ first rises through zero at 3.79 eV, but with an ε₂ of 7.8 that is too damped to count as a plasmon. The lowest zero that is sharp, or has little loss, is the plasmon at 12.86 eV.", "For light polarised in the direction in which the crystal conducts best, the ε₂ of the transitions between bands is already over 1 at 0.3 eV, the lowest energy that is looked at, so no onset is given. A clear window, in which it stays under 1 just above the plasmon, is looked for only where the plasmon lies under 5 eV.", "At 633 nm, depending on the polarisation, the reflectance runs from 56 to 59%, a contrast of 4 points by the unrounded values.", "The absorption of a small sphere of it in water has no strong, clear peak between 0.5 and 5 eV, but rises to 65 μm² per μm³ by 5 eV. The sphere's plasmon needs ε₁ near −3.5 and a small ε₂.", "From 3.80 eV to 4.34 eV, ε₁ is negative for one polarisation and positive for another, and that is the widest of several such stretches. But to count as hyperbolic it has to be larger in size than ε₂ in both, and no such range is 0.05 eV wide. Within that stretch it comes nearest at 4.12 eV, where ε is −1.9 + 9.0i at 21° from a and 0.36 + 8.2i along b."]}, "run_times": {"this_property": ["r²SCAN single point with independent-particle optics (12 atoms, 288 k-points, 72-point k-mesh for the optics, 173 bands, k·p interpolation between the k-points): 47 s on 16 vCPUs (AMD EPYC)."]}}